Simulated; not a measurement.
{"formula": "SrPd(SeO3)2", "space_group": "C2/c", "property": "large polarons", "method": {"name": "r²SCAN, by Fröhlich's model and Feynman's solution of it, from the band masses, the Born charges and the vibrations at Γ", "program": "dft", "known_error": "In our tests on six simple semiconductors and halides, the electrons' coupling lay within 20% of the value that follows from measurements in five (listed by Devreese, arXiv:cond-mat/0004497) and was half of it in CuCl (whose measured phonon we took from memory), and holes, edges of d or f bands and compounds of Pb, Bi or Po weren't tested."}, "notes": ["Spin–orbit coupling is left out. Where an edge is made of the levels of Se, other than s levels, it can change that carrier's mass severalfold, and the other values change with the mass.", "Masses are in electron masses, at the polar phonons' energy from each band edge, and α is the Fröhlich coupling. The model leaves out short-range forces, which can trap a carrier whatever its α.", "Here k is in the reciprocal vectors of the cell that is given.", "The remaining notes are on the crystal's structure and ground state.", "In our tests on compounds of Rh, Ir, Pd, Pt or Au with oxygen or a halogen, the gap in r²SCAN was typically 30 to 50% narrower than HSE06's, which may itself be too wide."], "values": {"electron_frohlich_coupling": null, "electron_polaron_binding_meV": null, "electron_polaron_mass_m_e": null, "hole_frohlich_coupling": 3.45, "hole_polaron_binding_meV": 159, "hole_polaron_mass_m_e": 4.3, "mean_longitudinal_polar_phonon_meV": 43}, "structure": {"cell": {"a": 8.161, "b": 5.187, "c": 15.038, "beta": 91.53}, "sites": [["Sr", "4e", 0, 0.0587, 0.25], ["Pd", "4a", 0, 0, 0], ["Se", "8f", 0.1423, 0.4924, 0.0946], ["O", "8f", 0.0484, 0.2122, 0.6099], ["O", "8f", 0.0325, 0.2977, 0.4147], ["O", "8f", 0.2005, 0.4278, 0.1993]], "relaxed_in": "r²SCAN", "starting_structure": "a guess, made by putting other elements into another crystal's structure, and relaxing or resizing it with learned potentials"}, "ground_state": {"method": "r²SCAN", "program": "dft", "energy_above_hull_meV_per_atom": 0, "magnetic_order": "none"}, "notes_on_the_results": {"notes": ["ε∞ is 3.71 and ε₀ is 7.34, and 1/ε∞ − 1/ε₀, as a mean over directions, is 0.133. The longitudinal polar modes that screen most lie between 16 and 102 meV. One mean stands for them only roughly.", "Electrons, at the zone-boundary point k = (0.5, 0.5, −0.5): their bands are flat in some direction, so they have no mass, and the model doesn't apply.", "Holes, at Γ: the conductivity mass is 1.8, and α uses ⟨√m⟩² = 1.9. Summed over the polar modes, α is 3.45, and with a mean phonon of 44 meV the length √(ħ/2mω) is 6.7 Å. The polaron is bound by 159 meV, and its mass is 4.3."]}, "run_times": {"this_property": ["r²SCAN DFPT Γ-point phonons, permittivity and Born charges with their ground state (20 atoms, 48 k-points, further k-points of its own for the field's response): 80 s on 16 vCPUs (AMD EPYC).", "r²SCAN single point with band energies, 2 runs (20 atoms, 30 k-points): 13 s (bands at 105 k-points) and 27 s (bands at 189 k-points) on 16 vCPUs (AMD EPYC).", "Together these used 32 vCPU-minutes."]}}